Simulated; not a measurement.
{"formula": "Cs2K2Au2O", "space_group": "C2/m", "property": "spin–orbit splittings at the band edges", "method": {"name": "r²SCAN with spin–orbit coupling", "program": "dft", "known_error": "In our tests on 11 semiconductors with no atom heavier than tellurium, r²SCAN's split-off energies were typically 5% under the measured ones (in Carrier and Wei, arXiv:cond-mat/0403409), while its gaps are usually too narrow, and its spin splittings have had only one test against measurement (Sakano et al., arXiv:1205.3005)."}, "notes": ["The bands, and so the gap, were made self-consistent with spin–orbit coupling, with no atom moved.", "The crystal has an inversion, which with time reversal keeps every level twofold, so no band's spins are split.", "Coordinates of k are in the reciprocal axes of the conventional cell.", "The remaining notes are on the crystal's structure and ground state.", "In an intermetallic compound, boride, carbide or silicide of a transition metal, the gap in r²SCAN can be too wide as well as too narrow."], "structure": {"cell": {"a": 16.402, "b": 4.462, "c": 7.611, "beta": 117.46}, "sites": [["Cs", "4i", 0.496, 0, 0.7451], ["K", "4i", 0.1742, 0, 0.1622], ["Au", "4i", 0.1628, 0, 0.6684], ["O", "2a", 0, 0, 0]], "relaxed_in": "r²SCAN", "starting_structure": "a calculated one from the Alexandria database"}, "values": {"r²SCAN_gap_without_the_coupling_eV": 1.05, "r²SCAN_gap_with_the_coupling_eV": 1.01, "valence_top_at": "zone-boundary point k = (0.5, 0.5, 0)", "conduction_bottom_at": "near k = (1.29, 0, −0.32)", "valence_spin_splitting_meV": 0, "valence_spin_splitting_coefficient_α_eV_Å": 0, "conduction_spin_splitting_meV": 0, "conduction_spin_splitting_coefficient_α_eV_Å": 0}, "ground_state": {"method": "r²SCAN", "program": "dft", "energy_above_hull_meV_per_atom": 65, "magnetic_order": "none"}, "notes_on_the_results": {"notes": ["Without the coupling, neither edge is a threefold level that lies clear of the other bands, so no split-off energy is given."]}, "run_times": {"this_property": ["r²SCAN+SOC single point with band energies (7 atoms, 45 k-points, with a search for the band edges over many further k-points): 9 s on 16 vCPUs (AMD EPYC)."]}}